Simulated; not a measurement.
{"formula": "TiV3O8", "space_group": "Cm", "property": "surface energy and work function", "of": {"face": "(0 0 1)", "terminations": ["O, with O at 0.10 Å, VO at 0.43 Å and V at 0.55 Å beneath it as cut", "O, with O at 0.14 Å, VO at 0.42 Å and Ti at 0.53 Å beneath it as cut"]}, "method": {"name": "r²SCAN on a slab", "program": "dft", "known_error": "In our r²SCAN tests on four faces of Fe and Ni, work functions were 0.25 to 1.0 eV too low, and Fe's mean surface energy matched measurement; other magnets' are untested."}, "notes": ["The slab was started in the crystal's magnetic order, and no other was tried at the face.", "The surface stress is rough: in our test on one face of a metal, it went from 0.8 to 1.9 N/m with the mesh and the thickness.", "The moments are sizes, for each element's outermost atoms, however deep those lie. Each is within a sphere whose radius is about 0.4 of its atom's shortest bond, so a change in that bond at the face changes the value by that alone.", "The cut breaks 13.5 V–O (2.06 to 2.34 Å) and 4.5 Ti–O (2.29 Å) bonds per nm², for the two new faces together.", "The slab's two sides differ, so its energy and stress are their means, and any pair of numbers is in the order of the terminations.", "In r²SCAN+U (U = 1.4 eV on Ti and 1 eV on V) the crystal has a gap of 0.35 eV. Here it's relaxed and cut without the U, which our slabs keep only for closed shells, or for magnets with a clear gap. The slab's d or f electrons may still have settled in other orbitals than the crystal's, which isn't checked directly.", "The slab's atoms weren't shaken in DFT, so any distortion that orders the orbitals at the face may have been missed. In our tests with a U on six faces whose ions have a choice of orbitals, shaking lowered two surface energies, by 12 and 23%.", "The slab is bare and stoichiometric. A learned potential (PET-OMat) chose its cut and starting positions, from which r²SCAN relaxed it, with its middle held. A reconstruction may have been missed, and no other thickness was tried.", "The remaining notes are on the crystal's structure and ground state.", "Without a U, r²SCAN can turn an insulating oxide or halide with moments into a metal.", "r²SCAN can give a metal moments that are too large, or that the real one lacks, and can choose the wrong order."], "structure": {"cell": {"a": 12.007, "b": 3.697, "c": 6.444, "beta": 106.81}, "sites": [["Ti", "2a", 0, 0, 0], ["V", "2a", 0.0946, 0, 0.5764], ["V", "2a", 0.2953, 0, 0.9794], ["V", "2a", 0.392, 0, 0.5575], ["O", "2a", 0.0602, 0, 0.2848], ["O", "2a", 0.1365, 0, 0.9138], ["O", "2a", 0.2493, 0, 0.6464], ["O", "2a", 0.3339, 0, 0.2908], ["O", "2a", 0.4584, 0, 0.9361], ["O", "2a", 0.5581, 0, 0.5778], ["O", "2a", 0.8262, 0, 0.9839], ["O", "2a", 0.9328, 0, 0.6296]], "relaxed_in": "r²SCAN", "starting_structure": "a calculated one from the Alexandria database", "slab": {"atoms": 48, "thickness_A": 12.3, "surface_cell": {"a": 3.7, "b": 12.01, "gamma": 90.0}}}, "values": {"mean_surface_energy_J_per_m2": 0.62, "work_function_eV": [4.87, 4.75], "mean_tensile_surface_stress_averaged_over_directions_N_per_m": 3.7, "outer_atoms_move_out_from_slab_middle_A": [{"O": 0.01}, {"O": 0.04}], "moment_within_spheres_of_topmost_atoms_μB": [{"V": 0.54}, {"V": 0.65}], "their_moment_within_spheres_in_the_crystal_μB": [{"V": 0.67}, {"V": 0.97}]}, "ground_state": {"method": "r²SCAN", "program": "dft", "energy_above_hull_meV_per_atom": 19, "magnetic_order": "ferromagnetic"}, "notes_on_the_results": {"notes": ["The remaining notes are on the crystal's structure and ground state.", "The crystal's relaxation began in space group Cc with 24 atoms in the primitive cell, and ended within 0.03 Å of the higher symmetry of space group Cm."]}, "run_times": {"this_property": ["The learned potential PET-OMat, first guess at the structure, which DFT may not use (24 atoms): 17 s on 4 vCPUs (Intel Xeon).", "The learned potential PET-OMat, screening and relaxations of candidate slabs, 5 runs: from 9 s (at most 96 atoms) to 6.1 min (at most 96 atoms, 12 faces) on 16 vCPUs, summing to 17 min.", "r²SCAN relaxation in a fixed cell, 4 runs (spin-polarised, cell with vacuum): from 3.0 min (48 atoms, 30 k-points, 9 steps) to 24 min (144 atoms, 9 k-points, 18 steps) on 16 vCPUs, summing to 47 min.", "r²SCAN single point, 5 runs (spin-polarised): from 2.7 min (24 atoms, 825 k-points) to 4.5 min (24 atoms, 900 k-points) on 16 vCPUs, summing to 16 min.", "r²SCAN single point, 2 runs (144 atoms, 25 k-points, spin-polarised, cell with vacuum): 5.2 to 7.5 min each on 32 vCPUs (AMD EPYC).", "Together these used 28 vCPU-hours.", "These runs were for 4 cuts of its faces together."]}}